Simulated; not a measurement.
{"formula": "Ag6NiF12", "space_group": "R-3", "property": "magnetic moments under pressure", "method": {"name": "r²SCAN+U (U = 2.4 eV on Ni), from cells of slightly less and more volume with the shape and atoms relaxed, at 0 K", "program": "dft", "known_error": "In our tests of r²SCAN on three strongly magnetic metals, the net moment's fall with pressure was within 12% of the measured one in two of them, but three times too small in YFe₂, and in 29 crystals whose d ln m/d ln V was 1 or more, another meta-GGA found no magnetic order in half, and typically differed by a factor of two in the rest."}, "notes": ["The remaining notes are on the crystal's structure and ground state.", "r²SCAN+U can choose the wrong magnetic order, or give one to a crystal that really has none."], "caution": "The crystal's structure or ground state is in some doubt; see the notes after the results.", "structure": {"cell": {"a": 10.104, "c": 9.097}, "sites": [["Ag", "18f", 0.0541, 0.2556, 0.657], ["Ni", "3a", 0, 0, 0], ["F", "18f", 0.0453, 0.1822, 0.8823], ["F", "18f", 0.0207, 0.2393, 0.4096]], "relaxed_in": "r²SCAN+U (U = 2.4 eV on Ni)", "starting_structure": "a calculated one from the Alexandria database"}, "values": {"log_moment_slope_with_log_volume": 0.11, "hydrostatic_bulk_modulus_GPa": 68.8}, "ground_state": {"method": "r²SCAN+U", "program": "dft", "energy_above_hull_meV_per_atom": 14, "magnetic_order": "ferrimagnetic"}, "notes_on_the_results": {"notes": ["With 2% less and more volume (steps of 0.02 in ln V), and the shape and atoms relaxed, in the same magnetic order, the pressure changes by +1.48 and −1.27 GPa, which is a bulk modulus of 68.8 GPa. Each 1% of volume changes a by 0.47% and c by 0.05%.", "The integral of the spin density's size, which is 0.30 μB per atom, changes by −0.23% when squeezed and by +0.22% when stretched, so d ln m/d ln V is 0.11. The net moment doesn't change.", "The remaining notes are on the crystal's structure and ground state.", "The crystal comes out as a metal with its U, which suits insulators: a U favours moments, and an order of charges or orbitals that would open a gap can be missed."]}, "run_times": {"this_property": ["r²SCAN+U relaxation in a fixed cell, 5 runs (19 atoms, 325 k-points, spin-polarised): from 28 s (1 step) to 84 s (4 steps) on 16 vCPUs (AMD EPYC), summing to 4.5 min."]}}